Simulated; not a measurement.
{"formula": "LaCu5Au7", "space_group": "Imm2", "property": "electric field gradients and quadrupole couplings", "method": {"name": "r²SCAN", "program": "dft", "known_error": "These runs use's own PAW data, which differ from the ground state's."}, "notes": ["The gradients are for atoms at rest. Vzz is the tensor's principal value of largest size. A coupling is the size of eQVzz/h, for the isotope's tabulated quadrupole moment Q (Stone, IAEA, INDC(NDS)-0833, 2021). A site's number counts its element's sites in the structure's order.", "Spin–orbit coupling is left out, which can move the gradients at and beside Au. In our tests it moved some heavy elements' by next to nothing, and Bi's in Bi₂Se₃ by over half.", "At La, Cu1 and Cu2, a coarser mesh of k-points may change the gradient by up to a quarter, or by 0.04 × 10²¹ V/m² where it is small."], "values": {"sites": {"La": {"Vzz_1e21_V_per_m2": 1.29, "asymmetry": 0.4, "isotope": "139La", "quadrupole_coupling_size_MHz": 6.43, "highest_NQR_line_MHz": 1.36}, "Cu1": {"Vzz_1e21_V_per_m2": -2.05, "asymmetry": 0.08, "isotope": "63Cu", "quadrupole_coupling_size_MHz": 10.9, "highest_NQR_line_MHz": 5.46}, "Cu2": {"Vzz_1e21_V_per_m2": 2.82, "asymmetry": 0.61, "isotope": "63Cu", "quadrupole_coupling_size_MHz": 15.0, "highest_NQR_line_MHz": 7.95}, "Au1": {"Vzz_1e21_V_per_m2": 16.9, "asymmetry": 0.09, "Vzz_axis": "along c (along its bonds to Au and La)", "isotope": "197Au", "quadrupole_coupling_size_MHz": 224, "highest_NQR_line_MHz": 112}, "Au2": {"Vzz_1e21_V_per_m2": 18.0, "asymmetry": 0.23, "Vzz_axis": "along c (towards a neighbouring Au)", "isotope": "197Au", "quadrupole_coupling_size_MHz": 239, "highest_NQR_line_MHz": 120}, "Au3": {"Vzz_1e21_V_per_m2": -13.5, "asymmetry": 0.06, "Vzz_axis": "along b", "isotope": "197Au", "quadrupole_coupling_size_MHz": 179, "highest_NQR_line_MHz": 89.4}, "Au4": {"Vzz_1e21_V_per_m2": -18.5, "asymmetry": 0.17, "Vzz_axis": "at 30° to its shortest bond (to Cu)", "isotope": "197Au", "quadrupole_coupling_size_MHz": 245, "highest_NQR_line_MHz": 123}, "Au5": {"Vzz_1e21_V_per_m2": 15.0, "asymmetry": 0.6, "Vzz_axis": "along b (towards a neighbouring Au)", "isotope": "197Au", "quadrupole_coupling_size_MHz": 198, "highest_NQR_line_MHz": 105}}}, "structure": {"cell": {"a": 5.226, "b": 9.065, "c": 9.083}, "sites": [["La", "2a", 0, 0, 0], ["Cu", "2b", 0, 0.5, 0.2625], ["Cu", "8e", 0.249, 0.2551, 0.2456], ["Au", "2a", 0, 0, 0.3432], ["Au", "2a", 0, 0, 0.6632], ["Au", "2b", 0, 0.5, 0.7222], ["Au", "4d", 0, 0.2915, 0.4908], ["Au", "4d", 0, 0.3434, 0.0009]], "relaxed_in": "r²SCAN", "starting_structure": "a calculated one from the Alexandria database"}, "ground_state": {"method": "r²SCAN", "program": "dft", "energy_above_hull_meV_per_atom": 14, "magnetic_order": "none"}, "notes_on_the_results": {"notes": ["By Löwdin's projections in the DFT code, Au1's d orbitals hold 9.76 electrons, and dxy + dx²−y² − (dxz + dyz)/2 − dz² is +0.03, with z along the axis of Vzz; Au2's d orbitals hold 9.74 electrons, and dxy + dx²−y² − (dxz + dyz)/2 − dz² is +0.03, with z along the axis of Vzz; Au4's d orbitals hold 9.71 electrons, and dxy + dx²−y² − (dxz + dyz)/2 − dz² is +0.01, with z along the axis of Vzz. These counts move charge from anions to cations, so they compare only between sites with like neighbours, and to about 0.03 electron. A positive imbalance makes Vzz more positive, but uneven p orbitals, which aren't counted, often outweigh it.", "The gradient at Au1, Au2, Au3, Au4 and Au5 is less sure than the known error says. Those of linear gold(I) were 11 to 38% too small, and those of square-planar gold(III) up to 1.9 mm/s off, most of all where the measured one is near zero."]}, "run_times": {"this_property": ["r²SCAN single point with electric field gradients (13 atoms, 864 k-points): 2.0 min on 4 vCPUs (Intel Xeon).", "r²SCAN single point with electric field gradients on a coarser k-mesh as a check (13 atoms, 500 k-points): 60 s on 4 vCPUs (Intel Xeon).", "r²SCAN single point (13 atoms, 500 k-points): 33 s on 16 vCPUs (AMD EPYC).", "Together these used 21 vCPU-minutes."]}}